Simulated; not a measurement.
{"formula": "Sr2Ge2Bi", "space_group": "P4/mbm", "property": "Bader charges", "method": {"name": "r²SCAN+rVV10, with Bader's analysis of the density", "program": "our DFT code", "known_error": "In our tests on over 100 crystals, our DFT code's and VASP's mean charges of an element differed by 0.01 e in the median, and by about 0.3 e at most, in perchlorates, where our DFT code's match a calculation with all the electrons."}, "notes": ["A Bader charge is not an oxidation state: in a salt it's usually smaller, and in an alloy it also counts how the atoms share the space.", "Our own script averages the atoms' charges, and gives any maximum of the density on a bond between two like atoms of a non-metal or metalloid to those atoms.", "Electrons between the atoms, as in an electride, count as an atom's unless the density has a maximum there.", "The values leave out spin–orbit coupling."], "structure": {"cell": {"a": 7.842, "c": 4.623}, "sites": [["Sr", "4g", 0.18, 0.68, 0], ["Ge", "4h", 0.3875, 0.8875, 0.5], ["Bi", "2b", 0, 0, 0.5]], "relaxed_in": "r²SCAN+rVV10", "starting_structure": "a calculated one from the Alexandria database"}, "values": {"mean_charges_e": {"Sr": 1.35, "Ge": -1.07, "Bi": -0.55}, "mean_basin_volumes_Å3": {"Sr": 20.2, "Ge": 31.1, "Bi": 39.5}}, "ground_state": {"method": "r²SCAN+rVV10", "program": "our DFT code", "energy_above_hull_meV_per_atom": 62, "magnetic_order": "none"}, "run_times": {"this_property": ["Our DFT code, r²SCAN+rVV10 single point with Bader charges (10 atoms, 300 k-points): 45 s on 4 vCPUs (Intel Xeon)."]}}